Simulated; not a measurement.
{"formula": "LaAu3Sc4O12", "space_group": "Im-3", "property": "elastic stiffness", "method": {"name": "r²SCAN, from the stresses under strains of about 1% with the atoms relaxed, at 0 K", "program": "dft", "known_error": "In our tests of r²SCAN on semiconductors and insulators without moments, the bulk modulus was typically 6% from the measured one (167 crystals), and the shear modulus 4%, mostly too high (57)."}, "notes": ["The constants are the independent ones, in Voigt's notation.", "The first three moduli are a polycrystal's, as Hill's means of Reuss's and Voigt's bounds, and they give the sound speeds and the Debye temperature. The hydrostatic bulk modulus is a single crystal's, in the limit of zero pressure. The minimum conductivity is Cahill's estimate of what vibrations alone would carry in the same solid fully disordered, at high temperature, and isn't the crystal's.", "An elastically stable crystal can still have unstable vibrations.", "The values leave out spin–orbit coupling.", "The remaining notes are on the crystal's structure and ground state.", "In our tests on compounds of Rh, Ir, Pd, Pt or Au with oxygen or a halogen, the gap in r²SCAN was typically 30 to 50% narrower than HSE06's, which may itself be too wide."], "values": {"bulk_modulus_GPa": 189, "shear_modulus_GPa": 91.1, "young_modulus_GPa": 235, "poisson_ratio": 0.29, "elastically_stable": true, "elastic_constants_GPa": {"C11": 313, "C12": 126, "C44": 89.6}, "density_g_per_cm3": 7.58, "hydrostatic_bulk_modulus_GPa": 189, "bulk_modulus_bounds_GPa": [189, 189], "shear_modulus_bounds_GPa": [91.0, 91.1], "universal_anisotropy_index": 0.0, "bulk_over_shear_modulus": 2.07, "young_moduli_along_x_y_z_GPa": [240, 240, 240], "linear_compressibilities_along_x_y_z_per_TPa": [1.77, 1.77, 1.77], "longitudinal_sound_speed_km_per_s": 6.4, "transverse_sound_speed_km_per_s": 3.47, "mean_sound_speed_km_per_s": 3.87, "debye_temperature_K": 502, "minimum_lattice_thermal_conductivity_W_per_m_K": 1.4}, "structure": {"cell": {"a": 7.845}, "sites": [["La", "2a", 0, 0, 0], ["Au", "6b", 0, 0.5, 0.5], ["Sc", "8c", 0.25, 0.25, 0.25], ["O", "24g", 0, 0.1654, 0.3018]], "relaxed_in": "r²SCAN", "starting_structure": "a calculated one from the Alexandria database"}, "ground_state": {"method": "r²SCAN", "program": "dft", "energy_above_hull_meV_per_atom": 0, "magnetic_order": "none"}, "run_times": {"this_property": ["r²SCAN relaxation in a fixed cell for the elastic constants, 2 runs (20 atoms, 5×5×5 k-mesh, 4 steps): 20 to 24 s each on 16 vCPUs (AMD EPYC)."]}}